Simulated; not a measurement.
{"formula": "Sr2LaInTe4", "space_group": "P2/m", "property": "effective masses", "method": {"name": "r²SCAN+rVV10 without spin–orbit coupling or phonons, as the bare bands' conductivity masses, averaged over each edge's carriers at 300 K", "program": "The DFT code and BoltzTraP2 26.3.1"}, "notes": ["A carrier's mass is the harmonic mean over directions.", "The distance to the next band is the least at one k-point, among the states within 0.1 eV of the edge.", "Spin–orbit coupling on its heavy atoms can change the masses markedly.", "Coordinates of k are in the reciprocal axes of the conventional cell."], "caution": "Some of these results are doubtful; see the notes after them.", "structure": {"cell": {"a": 7.955, "b": 4.69, "c": 8.268, "beta": 108.88}, "sites": [["Sr", "1a", 0, 0, 0], ["Sr", "1f", 0, 0.5, 0.5], ["La", "1e", 0.5, 0.5, 0], ["In", "1g", 0.5, 0, 0.5], ["Te", "2m", 0.2581, 0, 0.758], ["Te", "2n", 0.2532, 0.5, 0.24]], "relaxed_in": "r²SCAN+rVV10", "starting_structure": "a calculated one from the Alexandria database"}, "values": {"electron_mass_mₑ": 0.48, "electron_masses_by_direction_mₑ": {"along b": 0.32, "along [101]": 0.34, "at 2° from [10−1]": 4.0}, "electron_density_of_states_mass_mₑ": 0.71, "effective_density_of_conduction_states_at_300_K_per_cm3": 1.5e+19, "conduction_bottom_at": "Γ", "distance_to_the_next_conduction_band_eV": 1.12, "hole_mass_mₑ": 0.5, "hole_masses_by_direction_mₑ": {"at 10° from the normal to the ab plane": 0.3, "along b": 0.51, "at 10° from a": 1.3}, "hole_density_of_states_mass_mₑ": 0.55, "effective_density_of_valence_states_at_300_K_per_cm3": 1e+19, "valence_top_at": "zone-boundary point k = (0, 0, 0.5)", "distance_to_the_next_valence_band_eV": 1.33}, "ground_state": {"method": "r²SCAN+rVV10", "program": "dft", "energy_above_hull_meV_per_atom": 94, "magnetic_order": "none"}, "notes_on_the_results": {"notes": ["The gap of these bands, 0.15 eV, is well under HSE06's with spin–orbit coupling, 0.35, so their edges may be other states than the real ones, or have other shapes.", "The remaining notes are on the crystal's structure and ground state.", "In r²SCAN+rVV10, a gap as narrow as this crystal's is often half the real one, or less."], "on_the_method": {"known_error": "These bands' gap is far from HSE06's, which our tests don't cover, and a light band's mass can then be off by a factor of two or more."}}, "run_times": {"this_property": ["r²SCAN+rVV10 single point with band energies, 6 runs (8 atoms, 80 k-points): from 10 s (bands at 63 k-points) to 15 s (bands at 320 k-points) on 16 vCPUs (AMD EPYC), summing to 75 s.", "BoltzTraP2, band interpolation and Boltzmann transport (8 atoms, 3 bands, 628 irreducible k-points): 25 s on 4 vCPUs (AMD EPYC).", "Together these used 22 vCPU-minutes."]}}